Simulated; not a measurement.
{"formula": "ScRhPtCu", "space_group": "F-43m", "property": "plasma frequency and Fermi velocity", "method": {"name": "r²SCAN", "program": "The DFT code and BoltzTraP2 26.3.1", "known_error": "In our tests on 28 metals, its plasma frequencies missed the measured ones by 13% in the median and were mostly too high, most of all in the magnets Fe and FeSn, at 1.7 and 2.6 times the measured."}, "notes": ["BoltzTraP2 interpolated the bands from 120 irreducible k-points. The sums over the Fermi surface are at 300 K, without spin–orbit coupling. The plasma frequency is Drude's, unscreened. All electrons are taken to have one mean free path λ, which isn't calculated. Correlations that make electrons heavier are left out."], "caution": "The crystal's structure or ground state is in some doubt; see the notes after the results.", "structure": {"cell": {"a": 6.201}, "sites": [["Sc", "4a", 0, 0, 0], ["Rh", "4c", 0.25, 0.25, 0.25], ["Pt", "4d", 0.75, 0.75, 0.75], ["Cu", "4b", 0.5, 0.5, 0.5]], "relaxed_in": "r²SCAN", "starting_structure": "a calculated one from the Alexandria database"}, "values": {"plasma_frequency_eV": 4.75, "rms_fermi_velocity_1e5_m_per_s": 4.97, "resistivity_times_mean_free_path_1e-16_ohm_m2": 11.9}, "ground_state": {"method": "r²SCAN", "program": "dft", "energy_above_hull_meV_per_atom": 92, "magnetic_order": "none"}, "notes_on_the_results": {"notes": ["On their own k-mesh, these sums have 0.52 states per eV and atom at the Fermi level.", "The remaining notes are on the crystal's structure and ground state.", "The crystal lies 92 meV per atom above another structure of this formula, one from Alexandria in space group Pmmm."]}, "run_times": {"this_property": ["r²SCAN single point with band energies, 3 runs (4 atoms, 9×9×9 k-mesh): from 10 s (bands at 56 k-points) to 29 s (bands at 320 k-points) on 4 vCPUs (Intel Xeon), summing to 54 s.", "BoltzTraP2, band interpolation and Boltzmann transport, 2 runs (4 atoms, 3 bands): 13 s (120 irreducible k-points) and 15 s (56 irreducible k-points) on 4 vCPUs (Intel Xeon).", "Together these used 5.5 vCPU-minutes."]}}